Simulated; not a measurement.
{"film": "Rh", "face": "Rh(211)", "precursor": "Rh(C2H4)2(acac)", "co_reactants": ["CH3OH"], "abbreviations": {"Hacac": "acetylacetone (enol), C5H8O2", "acac": "acetylacetonate, C5H7O2"}, "about": "A calculated cycle of thermal atomic layer deposition (ALD), in growth on one face of the film itself, so it says nothing of nucleation on another material. Its values are calculated, and use a measurement only where they say so. The precursor and the process may never have been tried, and volatility wasn't calculated. * marks an adsorbed species, (g) a gas and (s) a solid. Formulas show which atoms are joined, and no multiple bonds.", "caveat": "In rev-vdW-DF2's tests of this slab with Cl, CO and an adatom, a finer k-mesh than the energies' moved an energy of adsorption by up to 0.02 eV (1.3%), a wider cell (where the site was the same) by 0.006 eV (0.4%), and more held layers by 0.03 eV (1.7%), where the percentages are of those energies' mean size. The clean slab has no moment in rev-vdW-DF2, but r²SCAN+rVV10 has a magnetic state that is 2 meV an atom lower, which isn't used.", "series": ["Thermal ALD on Rh(211) with CH3OH, in which the metal's precursor changes", "Thermal ALD on Rh(211) from Rh(C2H4)2(acac), in which the co-reactant changes", "Thermal ALD from Rh(C2H4)2(acac) and CH3OH, in which the film or its face changes"], "conditions": "Rh(C2H4)2(acac) at 10 Pa for 2 s, then CH3OH at 100 Pa for 10 s, each followed by 5 s in vacuum.", "method": {"slab": "The slab was cut from the crystal at rev-vdW-DF2's lattice (a = 3.811 Å), and is 8.4 Å thick, with its lowest 50% of atoms held. It has (111) terraces three atoms wide, between (100) steps.", "dft": "Plane-wave PAW DFT in our DFT code. Each adsorbed fragment and each step was calculated alone on a slab about 11 to 14 Å wide. Learned potentials proposed poses and paths, and rev-vdW-DF2 gave the structures and the adsorbates' harmonic vibrations. r²SCAN+rVV10, optB88-vdW and RPBE are single points on those. optB88-vdW is close kin to rev-vdW-DF2, so their agreement shows little. RPBE has no dispersion, and can leave a molecule unbound on those structures, which acts as a false barrier to its landing, so its kinetics means little for bulky precursors.", "network": "The steps were listed by rule: the loss of each ligand, the scissions of small fragments, chosen transfers of H and of ligands, and the ways to volatile products. A step outside that list may be faster. A metal complex or silane that any of our cycles doses is taken only in the pose in which it lands, even where a step makes it on the face. Some have a form that is lower by 0.2 to about 2 eV, so such a step can be far too slow. A larger ligand breaks down only by the one or two routes that a rough search with the learned potential PET-MAD found easiest, and takes H in one order. That choice matters: for one Ru precursor, adding other cycles' carbon fragments cut the growth 7 to 600 times, and the precursor's own deposition thousands of times.", "rates": "Harmonic transition-state theory, on the adsorbates' own modes less a saddle's lowest, with those under 50 cm⁻¹ raised to that, and ideal gases with their full entropy. There's no tunnelling, and equivalent paths count once. Diffusion and a molecule's landing in its adsorbed state are assumed to have no barrier. An atom joins or leaves a solid, with no barrier, as a bare adatom. On a flat face a lone one usually lies well above the solid, so the last ligand may leave more easily at a real step or island. A metal atom can also do so with one of the face's O, as at a kink, and in a further run with one halogen. Either can give etching, which may or may not be real. Where DFT's layers of a compound film's own elements, or of Al or Zn, gather into islands, atoms also pass straight between those and the solids, which can speed etching as well as growth, though a step's values are a lone adatom's. Other atoms first have to leave theirs.", "simulation": "Our own mean-field rate equations, with 15 sites a nm² and nothing fitted to measurements, ran from the clean face for up to 100 cycles. Residues can go on building up for thousands, so even a growth that isn't marked as still changing may later fall, or stop. By-products never return, one with a metal, Si or B but no C or H leaves no faster than its vapour pressure in that functional allows (where it isn't also a reactant, and the calculated solids and 100 Pa of O2 can make it up; RPBE's is often many powers of ten above the others', and can give false etching), and the face keeps its structure. In a cycle, residues stay on top and block the face, and a solid that their chemical potentials favour is only noted. The precursor was also run by itself, on the steps that all its cycles on this face share, and once more with its metal's carbides, nitrides, oxides and phosphides free to grow and one atomic layer of the film within reach. Any carbon of its own can also become graphite, with no barrier, in a third such run, and in no other. In those three its own O, and its N except on a nitride, are crowded as its other fragments are. No other solid has a surface of its own, so the model can miss the growth of an oxide that ends a real window. The cycles ended sooner only where they repeated exactly, or were very slow to integrate. Any others are marked as still changing if their deposit varied by over 5% plus 0.005 atoms a nm² in the last 30, unless they swing. A swing's mean can depend on the time steps. Bare foreign adatoms that are under 1e-20 a site name no solid, unless the face also holds islands of them, or bare carbon chains.", "crowding": "A fragment's binding weakens as in DFT's layers of it, or of one with the same two or more atoms other than H, and steeply beyond the densest, which a small cell can make too sharp for a large ligand. Any other, and NH3, is raised by the layer's spreading pressure times its van der Waals footprint, and if it's volatile by at most its binding. Any attraction in DFT's layers is left out, unless single atoms gather into islands. A gas with a calculated vapour pressure counts as volatile above 1e-4 Pa, a sharp switch that can itself start or stop the growth. Only this cycle's own layers lend their curves, so another cycle on this face may crowd the same fragment differently. A molecule that may lie on top of the layer takes almost no room, so one that evaporates slowly can pile up past a layer. A metal complex's saddle is raised as its reactants are, and any other by the mean of its two sides. There are no hydrogen bonds between unlike species, so NH3 and H2O are hindered too much. In 5678 of our rev-vdW-DF2 calculations of a fragment or a saddle in a layer of another, made after this rule was chosen, the mean rise was 0.52 eV, and 0.80 eV by this rule, whose mean error was 0.50 eV (77% of the rises' mean size). 40% of those layers were of O, CO, Cl or F, and 75% on pure metals. A full layer can jam, since a step's products need their whole size in it, which can give a false lack of growth. Growth can be very sensitive to those sizes: making one residue 7% smaller cut one cycle's a hundredfold, and giving fragments that differ only in H their own sizes, in place of one, moved some onsets by over 200 K, in several functionals alike. The model also assumes that H crowds only H, that bare metal atoms crowd only each other, that a co-reactant's own O, N, halogen, Si, B, Al or Zn species crowd only each other (but for O beside a halide or oxide precursor), and that all the rest crowd each other. In DFT's layers those groups do crowd each other. The assumption stands in for a real layer's defects and for reactions on top of it, so the groups' amounts can add up to more than a real face holds. One further run has a single group. Where a layer was calculated in two cells, and its lone fragment binds more strongly in the wider one than in the narrower, that gain is left out, as is any smaller repulsion."}, "checks_against_measurements": ["This model missed our pass mark against published processes (70% of each outcome right, and temperatures within 50 K, better than guessing their median and 75% in order). So did an earlier version, whose cases guided its changes. It ran at its own doses, on flat faces, and is fitted to no case, but wasn't built blind to any. Growth counted, self-limited or not, at any temperature that the paper tried, unless one foreign solid stayed favoured. The figures are rev-vdW-DF2's. Its new cases are too few for a pass. Of 6 processes that grew the metal, it grew it in 3, but all of those are just old cases with one more dose. In 6 that grew an oxide or a nitride, it grew no metal, but nothing else either. For 7 precursors, its temperatures of decomposition were a mean 219 K from the published ones (42% of the absolute temperature; +162 K with its sign), or 120 K (23%; +40 K) if their carbon can become graphite, against 85 K for guessing their median. Many of the published ones are only upper bounds, and one is disputed. On the old cases, which are no test of the changes, it grew the metal in 19 of the 24 that did (RPBE in 4, and rev-vdW-DF2 in 2 if every adsorbate crowds every other), and wrongly in 3 of the 11 that didn't. It was off by 78 K (16%; +58 K) in 18 lowest reported temperatures of growth, against 47 K for guessing, and by 267 K (50%; +255 K) in 8 of decomposition, or 126 K (24%; +37 K) with graphite, against 86 K. Temperatures outside 50 to 650 °C count as those ends, and without graphite 9 of the 15 precursors didn't decompose below 650 °C. Most of the processes that grew the metal burn the ligands of Ru, Rh or Ir, and none confirms the model's growth from a chloride, or of a silicide or an aluminide.", "Against the tabulated enthalpies of 26 whole reactions of 12 precursors (halides, carbonyls and RuO₄), for each molecule of precursor, the mean absolute error was 1.57 eV (47% of the mean size) in rev-vdW-DF2, 1.59 (47%) in r²SCAN+rVV10, 1.94 (57%) in optB88-vdW and 1.76 (52%) in RPBE. Every one was too far uphill in every method, so the methods' spread doesn't show this error. VASP repeated three of them in all but RPBE, and was a further 0.05 to 0.36 eV uphill (2% to 13% of the error). In rev-vdW-DF2, 93 differences between them of over 0.3 eV (5.1 on average) were 15% off, and 95% had the right sign. So rev-vdW-DF2 missed our pass mark (0.5 eV and 15%). For 3 that burn two precursors' ligands, the mean absolute error was 5.53 eV (8.9% of the mean size) in rev-vdW-DF2, 4.46 (7.1%) in r²SCAN+rVV10, 5.67 (9.1%) in optB88-vdW and 4.88 (7.8%) in RPBE. So rev-vdW-DF2 missed our pass mark (the same).", "Against 15 barriers of small molecules on Ru, Rh, Ir and NiAl, derived from measurements (three are those of functionals that match molecular beams, one of them RPBE), the mean absolute error was 0.41 eV (46% of the mean size) in rev-vdW-DF2, 0.50 (55%) in r²SCAN+rVV10, 0.35 (39%) in optB88-vdW and 0.16 (18%) in RPBE. On average rev-vdW-DF2 put the 7 from the gas 0.56 eV (77%) too low, the 5 splittings on the surface 0.29 eV (31%) too low and the 3 recombinations 0.28 eV (22%) too high. In rev-vdW-DF2, 29 differences between them of over 0.2 eV (0.87 on average) were 58% off, and 86% had the right sign. So rev-vdW-DF2 missed our pass mark (0.2 eV and 25%, with differences under 50% off and 85% right in sign). RPBE met it. Trends between faces are barely tested. No measured case had a halogen, a precursor or a large ligand, or was on Mo or a silicide.", "Against 9 binding energies of H, O and small molecules on Ru, Rh and Ir, derived from measurements, the mean absolute error was 0.33 eV (29% of the mean size) in rev-vdW-DF2, 0.49 (43%) in r²SCAN+rVV10, 0.33 (29%) in optB88-vdW and 0.29 (25%) in RPBE. In rev-vdW-DF2, all of them were too strong. RPBE's error is mostly that of NH₃ and two alkanes, which it binds too weakly or not at all. In rev-vdW-DF2, 7 differences between them of over 0.2 eV (0.61 on average) were 25% off, and 100% had the right sign. So rev-vdW-DF2 missed our pass mark (0.2 eV and 25%, with differences under 50% off and 85% right in sign). Trends between faces are barely tested. No measured case had a halogen, a precursor or a large ligand, or was on Mo or a compound."], "this_network": {"fragments": 57, "steps": {"with a saddle": 84, "with no saddle on their lowest proposed path": 1, "with an estimated top": 1}, "layers": 12}, "how_steps_are_given": "Each functional's list is the reaction energy and the barrier (electronic, in eV), and log10 of the rate constant per second at 200, 300 and 400 °C. All are for the bare face, and count from reactants that lie apart, so crowding changes them. A rate is the constant times each reactant's coverage, and a landing's is for one site at its dose's pressure. The bonds and the prefactor are rev-vdW-DF2's, and the prefactor goes with the electronic barrier at 300 °C. The lists of fastest steps rank only scissions, chosen transfers and desorption, and not additions or most other reverse steps, which may be faster.", "cycle": {"simulation": "rev-vdW-DF2's at 400 °C", "outcome": "no growth of Rh, with solid C favoured", "route": "A closed route for one unit of film, which doesn't run at any useful rate. It's pieced together from the commonest steps in any of that simulation's cycles, with a preference for taking up a co-reactant and for ordinary by-products.", "net": {"reaction": "Rh(C2H4)2(acac)(g) + 1/2 CH3OH(g) → Rh(s) + Hacac(g) + 2 C2H4(g) + 1/2 HCHO(g)", "electronic energy, and free energy at 200, 300 and 400 °C with each gas at 1 bar, in eV": {"rev-vdW-DF2": [0.5, -1.2, -1.52, -1.83], "r²SCAN+rVV10": [0.78, -0.92, -1.24, -1.55], "optB88-vdW": [0.57, -1.13, -1.44, -1.75], "RPBE": [0.23, -1.47, -1.78, -2.09]}, "agreement": "The functionals agree on the sign at 300 °C, where they differ by up to 0.54 eV, or 36% of its mean size.", "by_other_methods": {"about": "Enthalpy at 298 K, partly from measurement. The gases and the solid's free atoms are in each method, in Gaussians, with rev-vdW-DF2's vibrations. The atoms condense by their elements' measured enthalpies of sublimation (CRC Handbook, 2000), and a compound forms from its elements in rev-vdW-DF2. It has no spin–orbit coupling, whose lowering of a heavy atom would put deposition further downhill. No rate or simulation uses it. Against the tabulated enthalpies of 12 reductions of gaseous halides and oxides by H₂, the mean absolute error was 0.46 eV (20% of the mean size) in ωB97M-V, 0.55 (23%) in ωB97M(2) and 0.35 (15%) in CCSD(T). So ωB97M-V missed our pass mark (0.5 eV and 15%). On the 26 reactions by which the slabs' methods were checked, the mean absolute error was 0.72 eV (21% of the mean size) in ωB97M-V, 0.85 (25%) in ωB97M(2) and 0.32 (9.4%) in CCSD(T). On the 3 that burn ligands, the mean absolute error was 1.68 eV (2.7% of the mean size) in ωB97M-V, 1.68 (2.7%) in ωB97M(2) and 0.32 (2.1%) in CCSD(T) (on the 1 that gave a value). No scored case had Rh or Ir.", "enthalpy_at_25_°C_eV": {"CCSD(T)": 0.23, "ωB97M-V": -0.16, "ωB97M(2)": 0.39}}}, "doses": [{"dose": "Rh(C2H4)2(acac)", "sum": "Rh(C2H4)2(acac)(g) + CHC* → Rh(s) + Hacac(g) + 2 C2H4(g) + C2*", "steps": [{"step": "Rh(C2H4)2(acac)(g) → Rh(C2H4)2(acac)*", "rev-vdW-DF2": [-2.76, 0.0, 3.7, 3.7, 3.6], "r²SCAN+rVV10": [-3.37, 0.0, 3.7, 3.7, 3.6], "optB88-vdW": [-2.76, 0.0, 3.7, 3.7, 3.6], "RPBE": [-0.04, 0.0, -2.3, -2.4, -2.4]}, {"step": "Rh(C2H4)2(acac)* → Rh(C2H4)(acac)* + C2H4*", "note": "Its top is the highest of several saddles.", "rev-vdW-DF2": [-1.49, 10.5, 11.1, 11.5], "r²SCAN+rVV10": [-1.57, 0.37, 10.2, 10.8, 11.3], "optB88-vdW": [-1.4, 0.3, 10.8, 11.4, 11.7], "RPBE": [-1.4, 0.38, 10.0, 10.7, 11.1], "bonds_at_the_saddle": "Rh–C 3.06 Å", "log10_prefactor": 14.0}, {"step": "Rh(C2H4)(acac)* → Rh(C2H4)* + acac*", "rev-vdW-DF2": [-0.33, 0.31, 10.0, 10.5, 10.9], "r²SCAN+rVV10": [-0.29, 0.33, 9.8, 10.4, 10.8], "optB88-vdW": [0.32, 9.9, 10.5, 10.9], "RPBE": [-0.77, 0.16, 11.5, 11.8, 12.1], "bonds_at_the_saddle": "Rh–O 2.97 Å", "log10_prefactor": 13.3}, {"step": "Rh(C2H4)* → Rh* + C2H4*", "rev-vdW-DF2": [-0.04, 0.5, 7.5, 8.4, 9.0], "r²SCAN+rVV10": [-0.1, 0.49, 7.6, 8.5, 9.0], "optB88-vdW": [-0.01, 0.52, 7.3, 8.2, 8.8], "RPBE": [0.11, 0.75, 4.9, 6.2, 7.1], "bonds_at_the_saddle": "Rh–C 3.67 Å", "log10_prefactor": 12.8}, {"step": "C2H4* → C2H4(g)", "times": "2", "rev-vdW-DF2": [1.63, 1.63, -0.6, 2.3, 4.4], "r²SCAN+rVV10": [1.88, 1.88, -3.2, 0.2, 2.5], "optB88-vdW": [1.56, 1.56, 0.1, 2.9, 4.8], "RPBE": [0.93, 0.93, 6.9, 8.5, 9.6], "log10_prefactor": 16.6}, {"step": "CHC* → C2* + H*", "rev-vdW-DF2": [0.39, 1.05, 3.4, 5.1, 6.4], "r²SCAN+rVV10": [0.32, 1.05, 3.4, 5.2, 6.4], "optB88-vdW": [0.44, 1.11, 2.7, 4.6, 5.9], "RPBE": [0.48, 1.13, 2.5, 4.5, 5.8], "bonds_at_the_saddle": "C–H 1.56 Å", "log10_prefactor": 14.4}, {"step": "acac* + H* → Hacac*", "rev-vdW-DF2": [0.25, 0.98, 2.7, 4.4, 5.7], "r²SCAN+rVV10": [1.08, 1.6, 3.6, 4.9], "optB88-vdW": [0.28, 1.02, 2.3, 4.1, 5.4], "RPBE": [0.22, 1.14, 1.0, 3.1, 4.5], "bonds_at_the_saddle": "O–H 1.37 Å", "log10_prefactor": 13.1}, {"step": "Hacac* → Hacac(g)", "rev-vdW-DF2": [2.0, 2.0, -2.4, 1.2, 3.7], "r²SCAN+rVV10": [2.43, 2.43, -6.9, -2.5, 0.5], "optB88-vdW": [2.03, 2.03, -2.6, 1.1, 3.6], "RPBE": [0.49, 0.49, 13.0, 13.1, 13.1], "log10_prefactor": 18.9}, {"step": "Rh* → Rh(s)", "reaction_energy_eV": {"rev-vdW-DF2": -0.4, "r²SCAN+rVV10": -0.39, "optB88-vdW": -0.38}}]}, {"dose": "CH3OH", "sum": "1/2 CH3OH(g) + C2* → 1/2 HCHO(g) + CHC*", "steps": [{"step": "CH3OH(g) → CH3OH*", "times": "1/2", "rev-vdW-DF2": [-0.82, 0.0, 5.2, 5.1, 5.1], "r²SCAN+rVV10": [-0.98, 0.0, 5.2, 5.1, 5.1], "optB88-vdW": [-0.85, 0.0, 5.2, 5.1, 5.1], "RPBE": [-0.2, 0.0, 3.8, 3.7, 3.6]}, {"step": "CH3OH* → CH3O* + H*", "times": "1/2", "rev-vdW-DF2": [-0.51, 0.51, 9.2, 9.9, 10.3], "r²SCAN+rVV10": [-0.6, 0.54, 9.0, 9.6, 10.1], "optB88-vdW": [-0.51, 0.58, 8.6, 9.3, 9.8], "RPBE": [-0.41, 0.71, 7.1, 8.1, 8.8], "bonds_at_the_saddle": "O–H 1.38 Å", "log10_prefactor": 14.4}, {"step": "CH3O* → HCHO* + H*", "times": "1/2", "rev-vdW-DF2": [-0.07, 0.63, 7.6, 8.5, 9.1], "r²SCAN+rVV10": [-0.11, 0.61, 7.8, 8.6, 9.2], "optB88-vdW": [0.01, 0.74, 6.4, 7.4, 8.2], "RPBE": [0.0, 0.74, 6.4, 7.5, 8.2], "bonds_at_the_saddle": "C–H 1.45 Å", "log10_prefactor": 14.0}, {"step": "HCHO* → HCHO(g)", "times": "1/2", "rev-vdW-DF2": [1.44, 1.44, 1.8, 4.4, 6.1], "r²SCAN+rVV10": [1.66, 1.66, -0.6, 2.4, 4.4], "optB88-vdW": [1.42, 1.42, 2.0, 4.5, 6.3], "RPBE": [0.83, 0.83, 8.3, 9.7, 10.7], "log10_prefactor": 17.0}, {"step": "C2* + H* → CHC*", "rev-vdW-DF2": [-0.39, 0.66, 6.0, 7.2, 8.1], "r²SCAN+rVV10": [-0.32, 0.73, 5.3, 6.6, 7.6], "optB88-vdW": [-0.44, 0.67, 5.9, 7.2, 8.0], "RPBE": [-0.48, 0.65, 6.1, 7.3, 8.2], "bonds_at_the_saddle": "C–H 1.56 Å", "log10_prefactor": 13.1}]}]}, "competing_reactions": {"fastest_steps_of_each_reactant_and_ligand": {"Rh(C2H4)2(acac)*": [{"step": "Rh(C2H4)2(acac)* → Rh(C2H4)(acac)* + C2H4*", "values": "as above"}, {"step": "Rh(C2H4)2(acac)* → Rh(C2H4)2* + acac*", "rev-vdW-DF2": [-1.41, 0.44, 9.8, 10.7, 11.2], "r²SCAN+rVV10": [-1.46, 0.53, 8.9, 9.9, 10.6], "optB88-vdW": [-1.34, 0.37, 10.5, 11.3, 11.8], "RPBE": [-1.57, 0.17, 12.6, 13.0, 13.1], "bonds_at_the_saddle": "Rh–O 2.71 Å", "log10_prefactor": 14.5}, {"step": "Rh(C2H4)2(acac)* → Rh(CH3C(O)CHC(CH2)O)(C2H4)2* + H*", "rev-vdW-DF2": [-1.35, 9.8, 10.3, 10.6], "r²SCAN+rVV10": [-1.52, 0.31, 10.2, 10.6, 10.8], "optB88-vdW": [-1.19, 0.42, 9.0, 9.6, 10.0], "RPBE": [-0.92, 0.48, 8.4, 9.1, 9.6], "bonds_at_the_saddle": "C–H 1.45 Å", "log10_prefactor": 13.3}, {"step": "Rh(C2H4)2(acac)* → Rh(C2H4)2(acac)(g)", "rev-vdW-DF2": [2.76, 2.76, -10.0, -4.9, -1.3], "r²SCAN+rVV10": [3.37, 3.37, -16.5, -10.2, -5.9], "optB88-vdW": [2.76, 2.76, -10.0, -4.9, -1.3], "RPBE": [0.04, 0.04, 13.0, 13.1, 13.1], "log10_prefactor": 19.4}], "CH3OH*": [{"step": "CH3OH* → CH3O* + H*", "values": "as above"}, {"step": "acac* + CH3OH* → Hacac* + CH3O*", "rev-vdW-DF2": [-0.26, 9.1, 9.5, 9.8], "r²SCAN+rVV10": [-0.26, 0.33, 9.2, 9.6, 9.9], "optB88-vdW": [-0.23, 0.33, 9.2, 9.6, 9.9], "RPBE": [-0.19, 0.78, 4.4, 5.6, 6.5], "bonds_at_the_saddle": "O–H 1.29 Å, O–H 1.15 Å", "log10_prefactor": 12.5}, {"step": "CH3OH* → CH3OH(g)", "rev-vdW-DF2": [0.82, 0.82, 7.8, 9.1, 10.0], "r²SCAN+rVV10": [0.98, 0.98, 6.0, 7.7, 8.8], "optB88-vdW": [0.85, 0.85, 7.4, 8.8, 9.8], "RPBE": [0.2, 0.2, 13.0, 13.1, 13.1], "log10_prefactor": 16.3}], "C2H4*": [{"step": "C2H4* → CH2CH* + H*", "rev-vdW-DF2": [0.0, 0.44, 9.3, 9.9, 10.3], "r²SCAN+rVV10": [-0.04, 0.44, 9.2, 9.8, 10.3], "optB88-vdW": [0.01, 0.47, 8.9, 9.6, 10.1], "RPBE": [0.04, 0.48, 8.8, 9.5, 10.0], "bonds_at_the_saddle": "C–H 1.66 Å", "log10_prefactor": 13.7}, {"step": "C2H4* → 2 CH2*", "rev-vdW-DF2": [0.31, 1.12, 1.7, 3.7, 5.1], "r²SCAN+rVV10": [0.3, 1.17, 1.1, 3.2, 4.7], "optB88-vdW": [0.29, 1.12, 1.6, 3.6, 5.1], "RPBE": [0.28, 1.11, 1.8, 3.8, 5.2], "bonds_at_the_saddle": "C–C 1.97 Å", "log10_prefactor": 13.5}, {"step": "C2H4* → C2H4(g)", "values": "as above"}], "acac*": [{"step": "acac* + CH3OH* → Hacac* + CH3O*", "values": "as above"}, {"step": "acac* → CH3C(O)CHC(CH2)O* + H*", "rev-vdW-DF2": [-0.22, 0.56, 7.7, 8.5, 9.0], "r²SCAN+rVV10": [-0.31, 0.52, 8.1, 8.8, 9.3], "optB88-vdW": [-0.15, 0.68, 6.4, 7.4, 8.2], "RPBE": [0.04, 0.82, 4.9, 6.2, 7.1], "bonds_at_the_saddle": "C–H 1.45 Å", "log10_prefactor": 13.4}]}, "the_precursor_alone": {"about": "One dose and purge of the precursor on the clean face at 400 °C, in rev-vdW-DF2's simulation.", "gases_given_off_less_taken_up_per_nm2": {"H2(g)": 12, "CO(g)": 4.5, "C2H4(g)": 2.4, "Rh(C2H4)2(acac)(g)": -2.2}, "left_on_each_nm2": {"C*": 3.6, "C2*": 3.6}, "one_of_its_routes": "Rh(C2H4)2(acac)(g) → Rh(s) + 2 C2H4(g) + 2 CO(g) + 7/2 H2(g) + 3 C*", "steps": [{"step": "Rh(C2H4)2(acac)(g) → Rh(C2H4)2(acac)*", "values": "as above"}, {"step": "Rh(C2H4)2(acac)* → Rh(C2H4)(acac)* + C2H4*", "values": "as above"}, {"step": "Rh(C2H4)(acac)* → Rh(C2H4)* + acac*", "values": "as above"}, {"step": "acac* → CH3C(O)CHC(CH2)O* + H*", "values": "as above"}, {"step": "CH3C(O)CHC(CH2)O* → CH2C(O)CHC(CH2)O* + H*", "rev-vdW-DF2": [-0.23, 0.53, 8.3, 9.0, 9.6], "r²SCAN+rVV10": [-0.37, 0.48, 8.8, 9.4, 9.9], "optB88-vdW": [-0.19, 0.59, 7.7, 8.5, 9.2], "RPBE": [0.18, 0.84, 5.0, 6.4, 7.3], "bonds_at_the_saddle": "C–H 1.42 Å", "log10_prefactor": 13.7}, {"step": "CH2C(O)CHC(CH2)O* → CH2C(O)CHC(CH)O* + H*", "rev-vdW-DF2": [-0.08, 0.58, 8.1, 9.0, 9.6], "r²SCAN+rVV10": [-0.18, 0.55, 8.4, 9.3, 9.8], "optB88-vdW": [0.03, 0.69, 6.9, 8.0, 8.8], "RPBE": [0.11, 0.78, 6.0, 7.3, 8.1], "bonds_at_the_saddle": "C–H 1.61 Å", "log10_prefactor": 14.1}, {"step": "CH2C(O)CHC(CH)O* → CH2C(O)CHC(C)O* + H*", "rev-vdW-DF2": [-0.25, 0.59, 8.3, 9.2, 9.8], "r²SCAN+rVV10": [-0.29, 0.62, 8.0, 9.0, 9.6], "optB88-vdW": [-0.18, 0.69, 7.2, 8.3, 9.1], "RPBE": [-0.32, 0.57, 8.6, 9.4, 10.0], "bonds_at_the_saddle": "C–H 1.46 Å", "log10_prefactor": 14.4}, {"step": "CH2C(O)CHC(C)O* → CHC(O)CHC(C)O* + H*", "rev-vdW-DF2": [0.17, 0.86, 5.3, 6.6, 7.6], "r²SCAN+rVV10": [0.09, 0.85, 5.4, 6.7, 7.7], "optB88-vdW": [0.29, 0.99, 4.0, 5.6, 6.7], "RPBE": [0.39, 1.09, 2.9, 4.7, 6.0], "bonds_at_the_saddle": "C–H 1.61 Å", "log10_prefactor": 14.2}, {"step": "CHC(O)CHC(C)O* → CC(O)CHC(C)O* + H*", "rev-vdW-DF2": [-0.59, 0.54, 9.0, 9.8, 10.4], "r²SCAN+rVV10": [-0.66, 0.52, 9.1, 9.9, 10.4], "optB88-vdW": [-0.49, 0.62, 8.1, 9.0, 9.7], "RPBE": [-0.63, 0.51, 9.3, 10.0, 10.6], "bonds_at_the_saddle": "C–H 1.53 Å", "log10_prefactor": 14.5}, {"step": "CC(O)CHC(C)O* → CHC(C)O* + CCO*", "rev-vdW-DF2": [0.15, 1.38, 0.2, 2.7, 4.5], "r²SCAN+rVV10": [0.2, 1.6, -2.2, 0.8, 2.8], "optB88-vdW": [0.11, 1.29, 1.1, 3.5, 5.1], "RPBE": [-0.28, 1.0, 4.3, 6.1, 7.3], "bonds_at_the_saddle": "C–C 1.95 Å", "log10_prefactor": 14.8}, {"step": "CHC(C)O* → CCO* + CH*", "rev-vdW-DF2": [-0.44, 0.91, 4.3, 5.9, 7.1], "r²SCAN+rVV10": [-0.55, 0.96, 3.8, 5.5, 6.7], "optB88-vdW": [-0.31, 1.03, 3.0, 4.9, 6.2], "RPBE": [-0.28, 1.11, 2.2, 4.2, 5.6], "bonds_at_the_saddle": "C–C 1.88 Å", "log10_prefactor": 13.9}, {"step": "Rh(C2H4)* → Rh* + C2H4*", "values": "as above"}, {"step": "C2H4* → C2H4(g)", "times": "2", "values": "as above"}, {"step": "CCO* → CO* + C*", "times": "2", "rev-vdW-DF2": [-0.96, 0.45, 8.7, 9.5, 10.1], "r²SCAN+rVV10": [-1.08, 0.47, 8.5, 9.4, 10.0], "optB88-vdW": [-0.93, 0.45, 8.7, 9.5, 10.1], "RPBE": [-1.0, 0.44, 8.8, 9.6, 10.2], "bonds_at_the_saddle": "C–C 1.90 Å", "log10_prefactor": 13.5}, {"step": "CO* → CO(g)", "times": "2", "rev-vdW-DF2": [2.17, 2.17, -6.7, -2.8, -0.1], "r²SCAN+rVV10": [2.37, 2.37, -8.8, -4.5, -1.6], "optB88-vdW": [2.11, 2.11, -6.1, -2.3, 0.3], "RPBE": [1.76, 1.76, -2.3, 0.9, 3.0], "log10_prefactor": 16.3}, {"step": "CH* → C* + H*", "rev-vdW-DF2": [-0.16, 0.72, 6.8, 7.9, 8.7], "r²SCAN+rVV10": [-0.24, 0.72, 6.8, 7.9, 8.7], "optB88-vdW": [-0.09, 0.81, 5.8, 7.1, 8.0], "RPBE": [-0.11, 0.77, 6.2, 7.5, 8.3], "bonds_at_the_saddle": "C–H 1.37 Å", "log10_prefactor": 14.2}, {"step": "2 H* → H2*, with no saddle by assumption", "times": "7/2", "note": "Many starts of H2* fell apart as they relaxed on the learned potential PET-MAD, so the simulation lets it split and rejoin with no saddle, beside any path that has one. DFT didn't test that.", "reaction_energy_eV": {"rev-vdW-DF2": 0.54, "r²SCAN+rVV10": 0.6, "optB88-vdW": 0.52, "RPBE": 0.48}}, {"step": "H2* → H2(g)", "times": "7/2", "rev-vdW-DF2": [0.59, 0.59, 8.3, 9.3, 10.0], "r²SCAN+rVV10": [0.75, 0.75, 6.5, 7.8, 8.7], "optB88-vdW": [0.52, 0.52, 9.0, 9.8, 10.4], "RPBE": [0.38, 0.38, 10.5, 11.1, 11.5], "log10_prefactor": 14.4}, {"step": "Rh* → Rh(s)", "values": "as above"}]}, "by_thermodynamics": {"about": "Each reactant's most favourable overall reaction by itself or with the film, whatever its rate, among the calculated solids and this network's gases, by rev-vdW-DF2's free energy at 300 °C.", "Rh(C2H4)2(acac)": {"reaction": "Rh(C2H4)2(acac)(g) → Rh(s) + 17/4 C(s) + CO2(g) + 15/4 CH4(g)", "electronic energy, and free energy at 200, 300 and 400 °C with each gas at 1 bar, in eV": {"rev-vdW-DF2": [-3.92, -6.36, -6.82, -7.26], "r²SCAN+rVV10": [-3.89, -6.33, -6.79, -7.23], "optB88-vdW": [-3.87, -6.32, -6.78, -7.22], "RPBE": [-3.81, -6.25, -6.71, -7.15]}, "agreement": "The functionals agree on the sign at 300 °C, where they differ by up to 0.11 eV, or 2% of its mean size."}, "CH3OH": {"reaction": "CH3OH(g) → 1/4 CO2(g) + 3/4 CH4(g) + 1/2 H2O(g)", "electronic energy, and free energy at 200, 300 and 400 °C with each gas at 1 bar, in eV": {"rev-vdW-DF2": [-0.68, -0.99, -1.04, -1.09], "r²SCAN+rVV10": [-0.7, -1.01, -1.06, -1.11], "optB88-vdW": [-0.68, -0.99, -1.04, -1.1], "RPBE": [-0.78, -1.09, -1.15, -1.2]}, "agreement": "The functionals agree on the sign at 300 °C, where they differ by up to 0.11 eV, or 10% of its mean size."}}, "decomposition_in_the_gas": {"method": "Single points in Gaussian bases in our DFT code, on PBE0-D3(BJ) structures, for the single steps that a search with the learned potential OrbMol-v2 found likeliest. Saddles have transition-state theory's rates, and bonds that break without one a ceiling, from rejoining at every collision. The rates are for 10 Pa of the vapour in 100 Pa of N2, and are forward ones alone, so less is lost where the products rejoin. Surfaces, chains and routes of several steps aren't counted, and can be far faster. Against 5 measured rates of silanes' and aluminium alkyls' eliminations at high pressure, the rates were off by a mean factor of 18.1 in ωB97M-V, 19.8 in PBE0-D3(BJ) and 86.0 in r²SCAN-D4. As free-energy barriers, in ωB97M-V, 8 differences between them of over 0.2 eV (0.68 on average) were 29% off, and 100% had the right sign. So ωB97M-V missed our pass mark (tenfold, with differences under 50% off and 85% right in sign). No transition metal's rate was checked, nor the slowing at low pressure. These rates aren't in the simulation.", "Rh(C2H4)2(acac)": {"fastest_at_400_°C": "Rh(C2H4)2(acac) → Rh(C2H4)(acac) + C2H4", "log10 of a ceiling on the calculated channels' forward rate per second at 200, 300 and 400 °C": {"ωB97M-V": [1.4, 4.4, 6.1], "PBE0-D3(BJ)": [0.0, 3.3, 5.5], "r²SCAN-D4": [-1.6, 2.0, 4.5], "ωB97M(2)": [-1.4, 2.2, 4.6], "CCSD(T)": [-1.0, 2.5, 4.9]}}, "CH3OH": {"fastest_at_400_°C": "CH3OH → CH3 + OH", "log10 of a ceiling on the calculated channels' forward rate per second at 200, 300 and 400 °C": {"ωB97M-V": [-27.2, -20.1, -15.0], "PBE0-D3(BJ)": [-26.3, -19.3, -14.4], "r²SCAN-D4": [-24.5, -17.9, -13.2], "ωB97M(2)": [-27.5, -20.3, -15.2], "CCSD(T)": [-26.8, -19.7, -14.8]}}}}, "simulated_growth": {"about": "Simulated every 25 °C. Growth is the metal's atoms a nm² in the last cycle, and counts from 0.15. It's unlimited, as in chemical vapour deposition, if it's over 30 or if a dose of the precursor by itself still deposits over a quarter as much after 200 to 1,900 s of it, on the shared steps, which lack any traps or routes that this cycle's add. That deposit may then still be changing, by tenfold or more. What one reactant deposits otherwise is named at about that share, and etching is a net loss of the metal. Such rates assume an endless supply of gas. Self-limited growth needn't be saturated, since the cycle may clear the residues that stop a reactant by itself. A window is where growth is self-limited, the metal's share of the deposit is within 9 at.% of the film's, the precursor doesn't go on depositing with its residues, and no foreign solid is named. One is named only if it's favoured at the end of every dose (in unlimited growth, of the precursor's), among the elements and the incomplete set of compounds, nearly all binary, that were calculated. The face also has to hold over one atom a nm² of each of its foreign elements, even if only in whole ligands, so a solid may be favoured within a window too. Of several, the one that gains most for each of its atoms is named, though another may be more stable. All four functionals put every checked deposition from a halide, a carbonyl or RuO4 too far uphill, by about half of its enthalpy's mean size, so a lack of growth, or etching, may be false even where they agree.", "doubt": "In the model all sites are alike, and each fragment and top has the best place that was found, so on this face every site can act as the step's edge, and the terraces have no paths of their own. The precursor's carbon has no sink in the model's main runs, so any that stays shuts the face, and limits the growth by assumption. A lack of deposition by the precursor alone, or a window's upper end, is therefore no sign that it's stable. In the other limit, if its carbon can also become graphite with no barrier, which may be too easy, the precursor alone first goes on depositing at 150 °C in rev-vdW-DF2. Only bare C atoms and chains become graphite, so any other fragments can jam the face, and delay that by over 100 K. Near or below the simulated amounts of C*, DFT's layers rebuild the face or react, so their saturation is unsure, and a real face may go on reacting.", "rev-vdW-DF2": {"outcomes": {"50 to 650 °C": "no growth of Rh, with solid C favoured"}, "°C": [100, 150, 200, 250, 300, 350, 400], "Rh in a cycle": [0, 0, 0, 0, 0, 0, 0], "Rh from the precursor alone, with no sink for its carbon": [0, 0, 0, 0, 0, 0, 0], "Rh from the precursor alone, if its residues can form solids, and its carbon graphite, with no barrier": [0.02, 0.49, 5.5, 60, 500, 3200, 15000], "C left in broken ligands by its first dose": [13, 12, 10, 10, 10, 11, 11], "at_400_°C_where_the_cycles_give_no_growth": {"left_on_each_nm2": {"C2*": 3.9, "C*": 3.2}, "most_limiting_step": "C2H2* → C2H2(g), in the dose and purge of CH3OH. Its barrier on the bare face is 3.15 eV. Made ten times faster both ways, it raises the growth a few cycles later from 0.00027 to 0.0014, the most of 30 tried that pile up no residue. Over the last 20 of 200 more cycles the mean growth is 0.0019 with that haste, and 0.00027 without."}}, "r²SCAN+rVV10": {"outcomes": {"50 to 650 °C": "no growth of Rh, with solid C favoured"}, "°C": [100, 150, 200, 250, 300, 350, 400], "Rh in a cycle": [0, 0, 0, 0, 0, 0, 0], "Rh from the precursor alone, with no sink for its carbon": [0, 0, 0, 0, 0, 0, 0], "Rh from the precursor alone, if its residues can form solids, and its carbon graphite, with no barrier": [0.0057, 0.1, 1.7, 19, 160, 1000, 5000], "C left in broken ligands by its first dose": [14, 14, 11, 10, 11, 11, 11], "at_400_°C_where_the_cycles_give_no_growth": {"left_on_each_nm2": {"C*": 4.7, "C2*": 3.3}, "most_limiting_step": "None was found within a few cycles, but making C2H2* → C2H2(g) ten times faster both ways helps later. Over the last 20 of 200 more cycles the mean growth is 0.0017 with that haste, and 0.00033 without. No other step was followed so long."}}, "optB88-vdW": {"outcomes": {"50 to 650 °C": "no growth of Rh, with solid C favoured"}, "°C": [100, 150, 200, 250, 300, 350, 400], "Rh in a cycle": [0, 0, 0, 0, 0, 0, 0], "Rh from the precursor alone, with no sink for its carbon": [0, 0, 0, 0, 0, 0, 0], "Rh from the precursor alone, if its residues can form solids, and its carbon graphite, with no barrier": [0.019, 1.2, 11, 140, 1200, 7000, 31000], "C left in broken ligands by its first dose": [13, 13, 11, 11, 11, 11, 11], "at_400_°C_where_the_cycles_give_no_growth": {"left_on_each_nm2": {"C2*": 3.9, "C*": 3.3}, "most_limiting_step": "C2H2* → C2H2(g), in the dose and purge of CH3OH. Its barrier on the bare face is 2.98 eV. Made ten times faster both ways, it raises the growth a few cycles later from 0.003 to 0.021, the most of 28 tried that pile up no residue. Over the last 20 of 200 more cycles the mean growth is 0.021 with that haste, and 0.003 without."}}, "RPBE": {"outcomes": {"50 to 650 °C": "no growth of Rh, with solid C favoured"}, "°C": [100, 150, 200, 250, 300, 350, 400], "Rh in a cycle": [0.0068, 0.0099, 0.013, 0.0064, 0, 0, 0], "Rh from the precursor alone, with no sink for its carbon": [0.0068, 0.0099, 0.013, 0.018, 0, 0, 0], "Rh from the precursor alone, if its residues can form solids, and its carbon graphite, with no barrier": [0.0068, 0.0099, 0.013, 0.018, 0.021, 0.025, 0.028], "still_changing_in_the_last_cycle": "250 to 400 °C", "C left in broken ligands by its first dose": [0.27, 0.32, 0.37, 0.35, 0.36, 0.35], "at_400_°C_where_the_cycles_give_no_growth": {"left_on_each_nm2": {"C*": 3.4, "C2*": 1.9, "Rh*": 0.079}, "most_limiting_step": "The face is still slowly filling with C, of which the doses remove less than they bring."}}, "rev-vdW-DF2, if every adsorbate crowds every other": {"50 to 650 °C": "no growth of Rh, with solid C favoured"}}, "one_simulated_cycle": {"about": "Cycle 100 of rev-vdW-DF2's simulation at 400 °C, on each nm². Only the largest amounts are given.", "doses": [{"dose": "Rh(C2H4)2(acac)", "gases_given_off_less_taken_up": {}, "left_after_its_purge": {"C2*": 3.9, "C*": 3.2}}, {"dose": "CH3OH", "gases_given_off_less_taken_up": {"H2(g)": 1.1, "CH3OH(g)": -1.0, "HCHO(g)": 0.87, "CO(g)": 0.14}, "left_after_its_purge": {"C2*": 3.9, "C*": 3.2}}]}, "simulated_window_up_to_400_°C": {"rev-vdW-DF2": "none", "r²SCAN+rVV10": "none", "optB88-vdW": "none", "RPBE": "none", "agreement": "No functional has one.", "rev-vdW-DF2, if every adsorbate crowds every other": "none"}}